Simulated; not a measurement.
{"formula": "YAl2", "space_group": "Fd-3m", "property": "relaxed structure and ground state", "method": {"name": "BLYP", "program": "dft", "in_general": "The crystal is relaxed with density functional theory in a plane-wave PAW code, using BLYP, a GGA functional, with spin. DFT starts from a learned potential's guess (PET-MAD or PET-OMat) where that lies near the starting structure, and from the starting structure too where the guess goes far. A few collinear magnetic orders are tried wherever a moment survives, and the relaxation keeps the starting symmetry unless such an order lowers it. All this is at 0 K, for perfectly ordered crystals, without zero-point energy, spin–orbit coupling, a Hubbard U or long-range dispersion forces."}, "structure": {"origin_choice": 2, "cell": {"a": 7.96}, "sites": [["Y", "8a", 0.125, 0.125, 0.125], ["Al", "16d", 0.5, 0.5, 0.5]], "relaxed_in": "BLYP", "starting_structure": "a calculated one from the Materials Project", "before_relaxation": {"space_group": "Fd-3m", "origin_choice": 2, "cell": {"a": 7.849}, "sites": [["Y", "8a", 0.125, 0.125, 0.125], ["Al", "16d", 0.5, 0.5, 0.5]]}}, "values": {"volume_Å3_per_atom": 21.01, "density_g_per_cm3": 3.76, "formation_energy_eV_per_atom": -0.538, "band_gap_eV": 0.0, "magnetic_order": "none"}, "notes_on_the_results": {"notes": ["Relaxed YAl₂: space group Fd-3m, 6 atoms in the primitive cell, 21.01 Å³ per atom, 3.76 g/cm³", "Neighbours: Y has 12 Al at 3.30 Å and 4 Y at 3.45 Å. Al has 6 Al at 2.81 Å and 6 Y at 3.30 Å [icosahedron].", "Formation energy: −0.538 eV per atom, from hcp Y (space group P6_3/mmc) and fcc Al (space group Fm-3m).", "Magnetism: no moments. No lower state came from starting with parallel or opposed spins.", "Band gap (BLYP): none, so it is a metal. The density of states at the Fermi level, averaged over about 0.1 eV, is 0.68 per eV per atom."]}, "run_times": {"this_calculation": ["BLYP single point, 12 runs: from 5 s (6 atoms, 4×4×4 k-mesh, spin-polarised) to 18 s (12 atoms, 216 k-points, spin-polarised, light settings) on 4 vCPUs (Intel Xeon), summing to 97 s.", "BLYP relaxation (6 atoms, 7×7×7 k-mesh, 4 steps): 7 s on 4 vCPUs (Intel Xeon).", "BLYP single point with band energies (6 atoms, 7×7×7 k-mesh, bands at 72 k-points): 7 s on 4 vCPUs (Intel Xeon).", "Together these used 7.4 vCPU-minutes."]}}